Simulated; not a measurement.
{"series": "Reduction of Ti(IV) with 3 × chloride, at a net charge of q, to Ti(III), with no proton", "what_changes": "the net charge q, by protons", "about": "These values are gathered from the members' own records, and the series may have further members that aren't given here. A pair of members is compared in the methods that have both. The methods disagree on it if two put it in opposite orders, each by more than any stated margin, and it's otherwise too close to tell if one is within that margin. Signs are counted likewise. A percentage is null where the mean size is within the margin. Agreement between methods doesn't show that they're right.", "quantities": [{"quantity": "standard potential against the hydrogen electrode, in V, with 12 outer waters", "methods_and_checks": ["Single points in def2-TZVPD and SMD water, with any CCSD(T) in a local approximation (DLPNO) and near its basis limit, on B3LYP-D4's structures and vibrations of the lowest forms that a learned potential proposed, at 25 °C. Any CCSD(T) has ωB97M-V's outer waters. All methods share their arrangements, which scatter by about 6 kJ/mol a solute, so small differences between members may be chance. Against 76 potentials that were measured, or follow from measured constants, ωB97M-V's values with 12 outer waters were 0.20 V off on average (34% of their mean size), with a mean error of +0.12. The other methods' average misses were: PBE0-D3(BJ) 0.19, r²SCAN-D4 0.31, CCSD(T) 0.08 (on 12). Between like-charged cases that differ only in the ion or the ligand, the 104 changes were off by 35% of their measured mean size, and 96% of the 83 of 0.2 V or more had the right sign. Within one oxidation state, the 46 changes were off by 14% of their measured mean size, and 100% of the 35 of 0.2 V or more had the right sign. The check of ωB97M-V, whose marks were 0.3 V, 50% and 85%, was passed."], "members": [{"member": "q = +1", "note": "[TiCl₃(H₂O)₃]⁺ + e⁻ ⇌ [TiCl₃(H₂O)₃].", "ωB97M-V": 0.76, "PBE0-D3(BJ)": 0.57, "r²SCAN-D4": -0.02}, {"member": "q = 0", "note": "[TiCl₃(OH)(H₂O)₂] + e⁻ ⇌ [TiCl₃(OH)(H₂O)₂]⁻.", "ωB97M-V": 0.27, "PBE0-D3(BJ)": 0.08, "r²SCAN-D4": -0.4}, {"member": "q = −1", "note": "[TiOCl₃(H₂O)₂]⁻ + e⁻ ⇌ [TiCl₃(OH)₂(H₂O)]²⁻.", "ωB97M-V": -0.13, "PBE0-D3(BJ)": -0.27, "r²SCAN-D4": -0.73}], "agreement": {"margin": 0.05, "all methods": {"on_each_member's_sign": {"agree": 1, "disagree": 1, "too_close_to_tell": 1}, "on_each_pair's_order": {"agree": 3, "disagree": 0}}, "PBE0-D3(BJ) against ωB97M-V": {"on_each_member's_sign": {"agree": 3, "disagree": 0}, "on_each_pair's_order": {"agree": 3, "disagree": 0}, "mean_difference": -0.173, "mean_absolute_difference_as_percent_of_the_mean_size": 44.8, "mean_absolute_difference_in_changes_between_members_as_percent_of_their_mean_size": 5.6}, "r²SCAN-D4 against ωB97M-V": {"on_each_member's_sign": {"agree": 1, "disagree": 1, "too_close_to_tell": 1}, "on_each_pair's_order": {"agree": 3, "disagree": 0}, "mean_difference": -0.683, "mean_absolute_difference_as_percent_of_the_mean_size": 176.7, "mean_absolute_difference_in_changes_between_members_as_percent_of_their_mean_size": 20.2}}}, {"quantity": "standard potential against the hydrogen electrode, in V, with no outer waters", "methods_and_checks": ["Single points in def2-TZVPD and SMD water, with any CCSD(T) in a local approximation (DLPNO) and near its basis limit, on B3LYP-D4's structures and vibrations of the lowest forms that a learned potential proposed, at 25 °C. Each species' form was chosen by ωB97M-V, allowing for outer waters, and so needn't be its lowest without them, or in another method. Against 76 potentials that were measured, or follow from measured constants, ωB97M-V's values with no outer waters were 0.47 V off on average (83% of their mean size), with a mean error of +0.43. The other methods' average misses were: PBE0-D3(BJ) 0.36, r²SCAN-D4 0.27, LC-ωPBE-D3(BJ) 0.44, CCSD(T) 0.29 (on 12). Between like-charged cases that differ only in the ion or the ligand, the 104 changes were off by 29% of their measured mean size, and 99% of the 83 of 0.2 V or more had the right sign. Within one oxidation state, the 46 changes were off by 18% of their measured mean size, and 100% of the 35 of 0.2 V or more had the right sign. The check of ωB97M-V, whose marks were 0.3 V, 50% and 85%, was missed."], "members": [{"member": "q = +1", "note": "[TiCl₃(H₂O)₃]⁺ + e⁻ ⇌ [TiCl₃(H₂O)₃].", "ωB97M-V": 1.21, "PBE0-D3(BJ)": 0.8, "r²SCAN-D4": 0.31, "LC-ωPBE-D3(BJ)": 1.2}, {"member": "q = 0", "note": "[TiCl₃(OH)(H₂O)₂] + e⁻ ⇌ [TiCl₃(OH)(H₂O)₂]⁻.", "ωB97M-V": 0.39, "PBE0-D3(BJ)": -0.02, "r²SCAN-D4": -0.46, "LC-ωPBE-D3(BJ)": 0.32}, {"member": "q = −1", "note": "[TiOCl₃(H₂O)₂]⁻ + e⁻ ⇌ [TiCl₃(OH)₂(H₂O)]²⁻.", "ωB97M-V": -0.49, "PBE0-D3(BJ)": -0.82, "r²SCAN-D4": -1.18, "LC-ωPBE-D3(BJ)": -0.65}], "agreement": {"margin": 0.05, "all methods": {"on_each_member's_sign": {"agree": 2, "disagree": 1}, "on_each_pair's_order": {"agree": 3, "disagree": 0}}, "PBE0-D3(BJ) against ωB97M-V": {"on_each_member's_sign": {"agree": 2, "disagree": 0, "too_close_to_tell": 1}, "on_each_pair's_order": {"agree": 3, "disagree": 0}, "mean_difference": -0.383, "mean_absolute_difference_as_percent_of_the_mean_size": 55.0, "mean_absolute_difference_in_changes_between_members_as_percent_of_their_mean_size": 4.7}, "r²SCAN-D4 against ωB97M-V": {"on_each_member's_sign": {"agree": 2, "disagree": 1}, "on_each_pair's_order": {"agree": 3, "disagree": 0}, "mean_difference": -0.813, "mean_absolute_difference_as_percent_of_the_mean_size": 116.7, "mean_absolute_difference_in_changes_between_members_as_percent_of_their_mean_size": 12.4}, "LC-ωPBE-D3(BJ) against ωB97M-V": {"on_each_member's_sign": {"agree": 3, "disagree": 0}, "on_each_pair's_order": {"agree": 3, "disagree": 0}, "mean_difference": -0.08, "mean_absolute_difference_as_percent_of_the_mean_size": 11.5, "mean_absolute_difference_in_changes_between_members_as_percent_of_their_mean_size": 8.8}}}]}